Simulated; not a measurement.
{"material": "amorphous Ge₂₉As₂₆Se₃₀Te₁₅", "family": "selector and phase-change alloys", "design": {"base": "Se", "second": "Te", "second_percent": 15, "third": "Ge", "third_percent": 29, "fourth": "As", "fourth_percent": 26}, "nominal_atomic_percent": {"As": 26.0, "Ge": 29.0, "Se": 30.0, "Te": 15.0}, "method": "One cell of this glass, which learned potentials quenched from the melt and DFT then relaxed. One cell's values scatter about the glass's. The melts were cooled under a load, which was chosen to bring six trial glasses near their measured densities. So fast a quench leaves more disorder than a real glass has, and the composition may really crystallise or unmix. VASP then calculated the cells in r²SCAN+rVV10 at one k-point, without spin. A cell counts as relaxed if no force is over 0.15 eV/Å. A learned potential proposes how the ions follow a strain or a field, and directions in which it slides are pinned. That can leave one cell's modulus a fifth too high. The moduli are Voigt's averages, an upper bound. Neighbours are counted within 0.4 Å of the sum of their covalent radii but not across four-membered rings, and their means are over the atoms. The mean bond length averages each kind of bond's median. The formation energy is from the elements' crystals and molecules, whose runs had their own cutoff and k-meshes, with no correction. The electrons' responses are plain r²SCAN's. The spectrum is of independent electrons on a finer mesh, with the empty bands raised by HSE06's shift. Tauc's line is fitted where α is 100,000 to 400,000 per cm. The index is at 1550 nm, from that spectrum alone. The index leaves out the defects' absorption, below the Tauc gap or under 0.25 eV in r²SCAN. A nearly gapless cell's index can be a fifth from the others'.", "check_against_measurements": {"summary": "Against measurements on chalcogenide films and glasses, this method's mean error, and its root-mean-square error in a change, were: density 3% low and 4% (32 cases, and 1 with no value); Young's modulus 14% low and 20% (32 cases); index 7% high and 11% (18 cases); dielectric constant κ 4% high and 24% (8 cases, and 2 with no value); Tauc gap 22% low and 29% (27 cases). Over amorphous materials of all sorts, they were 1% high and 2% for 50 bond lengths, and 1% high and 13% for 53 coordination numbers. Between like materials the Tauc gap did no better than predicting no change. There were too few cases to judge dielectric constant κ. No formation energy or thermal conductivity was compared.", "properties": {"density": {"bar": "met", "least_change_taken_as_resolved": "10%"}, "Young's modulus": {"bar": "missed, with an error in a change of 20%, against a bar of 13% and 44% for predicting no change", "least_change_taken_as_resolved": "22%"}, "refractive index": {"bar": "missed, with an error in a change of 11%, against a bar of 3.5% and 22% for predicting no change", "least_change_taken_as_resolved": "13%"}, "mean bond length": {"bar": "missed, with an error in a change of 2.7% among films, against a bar of 2% and 22% for predicting no change", "least_change_taken_as_resolved": "4%"}, "mean coordination number": {"bar": "missed, with an error in a change of 13% (15% among films), against a bar of 10% and 69% for predicting no change", "least_change_taken_as_resolved": "17%"}}, "failed": {"Tauc gap, between like materials": "an error in a change of 29%, against a bar of 9% and 24% for predicting no change"}}, "atoms_in_the_cell": {"As": 26, "Ge": 29, "Se": 30, "Te": 15}, "density_g_per_cm3": 4.738, "youngs_modulus_gpa": 22.729, "mean_coordination": 2.84, "mean_bond_length_angstrom": 2.482, "formation_energy_ev_per_atom": -0.027, "static_dielectric_constant": 14.752, "refractive_index": 3.436, "tauc_gap_ev": 0.88, "bulk_modulus_gpa": 18.197, "shear_modulus_gpa": 8.797, "electronic_dielectric_constant": 10.482, "hse06_gap_between_levels_at_gamma_ev": 0.944, "failures": [], "structure_from_the_learned_potential": {"cubic_cell_side_angstrom": 14.274, "positions_angstrom": {"As": [[9.265, 9.49, 7.351], [11.207, 11.675, 10.236], [0.195, 4.304, 6.2], [2.2, 4.288, 7.708], [3.741, 4.383, 5.859], [7.6, 2.083, 7.607], [0.083, 4.485, 0.535], [11.886, 9.269, 10.295], [3.901, 10.91, 4.625], [10.397, 3.036, 10.052], [3.704, 6.238, 2.092], [2.108, 9.178, 4.637], [4.721, 9.79, 1.214], [9.765, 7.532, 5.895], [2.328, 1.014, 6.518], [3.574, 4.482, 13.635], [11.466, 4.643, 13.151], [4.855, 6.507, 6.303], [7.219, 0.034, 4.54], [8.791, 9.86, 0.712], [0.55, 6.54, 13.472], [2.934, 8.154, 0.703], [5.443, 9.278, 3.541], [12.121, 5.398, 1.15], [4.934, 7.924, 10.789], [10.301, 13.773, 2.257]], "Ge": [[10.166, 8.996, 3.928], [3.875, 12.72, 10.807], [6.122, 3.99, 10.675], [2.715, 1.975, 11.364], [6.175, 13.477, 10.074], [11.43, 1.275, 1.003], [6.946, 14.004, 7.759], [6.605, 13.063, 2.503], [7.331, 10.668, 2.625], [7.968, 2.422, 10.069], [11.257, 6.365, 8.646], [2.564, 7.3, 10.254], [5.985, 3.394, 6.063], [14.063, 13.39, 6.627], [11.551, 12.905, 13.109], [6.468, 11.198, 12.989], [13.197, 1.458, 4.065], [1.977, 5.347, 11.838], [3.487, 11.625, 2.273], [10.184, 0.853, 6.992], [1.379, 9.75, 8.376], [1.032, 2.387, 4.974], [8.179, 3.422, 13.834], [3.801, 7.417, 4.226], [10.876, 3.453, 1.974], [1.397, 9.297, 2.256], [1.548, 5.018, 2.524], [5.42, 9.828, 9.231], [12.708, 6.518, 12.252]], "Se": [[11.288, 0.968, 9.247], [0.855, 3.403, 10.964], [6.896, 5.509, 5.353], [9.709, 11.792, 12.15], [9.408, 7.875, 1.971], [0.49, 5.976, 4.473], [8.961, 11.022, 4.325], [1.768, 13.23, 5.315], [12.231, 13.764, 5.148], [5.912, 4.813, 12.941], [5.56, 13.296, 5.991], [11.264, 1.004, 12.945], [1.212, 11.606, 1.698], [11.384, 3.014, 4.278], [3.33, 2.137, 13.628], [11.702, 8.673, 12.591], [0.291, 1.079, 7.884], [13.178, 12.259, 11.51], [7.543, 0.512, 11.475], [13.165, 5.948, 9.984], [4.469, 13.672, 1.64], [8.614, 4.101, 1.925], [2.357, 2.835, 3.029], [1.13, 9.164, 10.749], [9.044, 12.967, 7.596], [13.473, 8.455, 1.984], [4.458, 2.441, 9.811], [7.085, 11.193, 10.387], [1.915, 14.052, 10.999], [7.307, 8.877, 13.403]], "Te": [[9.521, 8.166, 9.685], [1.998, 6.97, 7.72], [3.846, 10.75, 12.495], [5.925, 2.127, 3.809], [13.911, 1.115, 1.612], [12.266, 7.591, 6.627], [9.879, 4.343, 7.843], [3.533, 11.563, 8.434], [13.405, 11.21, 7.798], [6.648, 9.319, 6.966], [9.136, 5.69, 12.67], [6.137, 6.126, 9.203], [8.202, 13.955, 0.695], [11.843, 11.933, 1.219], [12.655, 9.843, 3.99]]}}, "structure_relaxed_by_dft": {"cubic_cell_side_angstrom": 14.296, "positions_angstrom": {"As": [[9.339, 9.464, 7.393], [11.306, 11.641, 10.278], [0.125, 4.468, 6.216], [2.048, 4.65, 7.822], [3.671, 4.397, 6.032], [7.634, 2.059, 7.659], [14.293, 4.445, 0.562], [12.173, 9.266, 10.298], [3.928, 10.784, 4.583], [10.373, 3.072, 10.122], [3.563, 6.237, 1.867], [2.117, 9.049, 4.52], [4.712, 9.771, 1.128], [9.851, 7.5, 5.929], [2.234, 1.219, 6.695], [3.766, 3.655, 14.049], [11.543, 4.636, 13.07], [4.883, 6.52, 6.269], [7.216, 0.1, 4.558], [8.82, 9.815, 0.706], [0.752, 6.374, 13.509], [2.835, 8.202, 0.54], [5.457, 9.201, 3.415], [12.074, 5.449, 1.073], [4.793, 8.024, 10.828], [10.258, 13.829, 2.344]], "Ge": [[10.17, 9.006, 3.967], [3.97, 12.702, 10.633], [5.998, 4.007, 10.736], [2.727, 1.759, 11.302], [6.285, 13.46, 10.077], [11.393, 1.325, 1.096], [7.07, 13.971, 7.789], [6.646, 13.097, 2.543], [7.354, 10.687, 2.612], [7.909, 2.512, 10.098], [11.395, 6.418, 8.701], [2.29, 7.463, 10.299], [5.92, 3.345, 6.229], [13.968, 13.574, 6.697], [11.504, 12.973, 13.16], [6.542, 11.189, 12.989], [13.178, 1.631, 4.092], [2.435, 5.022, 12.067], [3.492, 11.574, 2.276], [10.17, 0.948, 6.975], [1.265, 10.002, 8.276], [1.003, 2.533, 5.018], [8.197, 3.387, 13.717], [3.834, 7.312, 4.096], [10.812, 3.536, 1.956], [1.354, 9.304, 2.165], [1.423, 5.063, 2.493], [5.54, 9.772, 9.271], [12.952, 6.454, 12.244]], "Se": [[11.253, 1.039, 9.261], [0.897, 3.19, 11.425], [6.916, 5.404, 5.446], [9.755, 11.71, 12.211], [9.363, 7.851, 2.047], [0.375, 6.073, 4.412], [8.939, 11.011, 4.382], [1.788, 13.369, 5.621], [12.212, 13.944, 5.128], [5.855, 4.581, 13.119], [5.699, 13.198, 6.04], [11.092, 1.048, 13.068], [1.204, 11.654, 1.757], [11.389, 3.237, 4.273], [3.721, 1.376, 13.403], [12.001, 8.647, 12.581], [0.081, 1.294, 7.918], [13.18, 12.53, 11.53], [7.568, 0.566, 11.479], [13.372, 5.969, 9.946], [4.485, 13.637, 1.709], [8.502, 4.039, 1.84], [2.346, 2.94, 3.074], [0.994, 9.624, 10.608], [9.191, 12.981, 7.529], [13.431, 8.491, 1.929], [4.357, 2.532, 9.734], [7.228, 11.171, 10.429], [2.016, 13.997, 10.357], [7.313, 8.825, 13.423]], "Te": [[9.685, 8.225, 9.764], [1.972, 7.327, 7.582], [3.868, 10.866, 12.468], [5.526, 1.988, 4.02], [13.894, 1.126, 1.671], [12.36, 7.671, 6.643], [9.895, 4.465, 7.941], [3.787, 11.48, 8.299], [13.145, 11.379, 7.689], [6.748, 9.191, 7.018], [9.228, 5.693, 12.572], [6.091, 6.183, 9.323], [8.225, 14.009, 0.712], [11.814, 12.009, 1.267], [12.663, 9.869, 3.971]]}}, "run_times": ["melt and quench on a learned NEP in LAMMPS, and an anneal on PET-MAD-S 1.6, 6 runs (100 atoms): 1,023 to 1,179 s each on 4 vCPUs (AMD EPYC).", "r²SCAN+rVV10 relaxation in VASP, 6 runs (100 atoms): 397 to 1,975 s each on 16 vCPUs (AMD EPYC).", "r²SCAN response to a field in VASP, 3 runs (100 atoms): 2,522 to 2,717 s each on 16 vCPUs (AMD EPYC).", "r²SCAN+rVV10 force constants in VASP, 3 runs (100 atoms): 473 to 813 s each on 16 vCPUs (AMD EPYC, Intel Xeon).", "r²SCAN+rVV10 elastic constants in VASP, 6 runs (100 atoms): 595 to 1,198 s each on 16 vCPUs (AMD EPYC, Intel Xeon).", "HSE06 levels in VASP, 4 runs (100 atoms): 156 to 281 s each on 16 vCPUs (AMD EPYC, Intel Xeon).", "r²SCAN optical spectrum in VASP, 4 runs (100 atoms): 493 to 697 s each on 16 vCPUs (AMD EPYC).", "r²SCAN response to a field in VASP, with no result: 103 s on 16 vCPUs (AMD EPYC)."]}